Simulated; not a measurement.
{"formula": "CsUSe2F", "space_group": "P2_1/m", "property": "refractive index and optical absorption", "method": {"name": "r²SCAN+rVV10 by independent particles, moved to HSE06's gap, without excitons, local fields, phonons or spin–orbit coupling", "program": "dft", "known_error": "We have no test on magnets, and in our tests on 54 other crystals with direct gaps over 1.2 eV, it missed the refractive index measured below the gap by 3% on average."}, "notes": ["Spin–orbit coupling, which is left out, splits a partly filled f shell, and may change the gap and this spectrum markedly.", "The onsets share the error of HSE06's gap. We have no test on such magnets, and in our tests on four magnetic dioxides of actinides HSE06 missed the measured gap by 0.3 eV on average.", "The remaining notes are on the crystal's structure and ground state.", "A partly filled 5f shell has several states in r²SCAN, and a calculation can end in one that is up to 0.1 eV per atom above the lowest, with another gap and another ranking of the magnetic orders.", "The ground state's moments on uranium are the spins alone, without the orbital moments that spin–orbit coupling brings. The real moments on uranium, and their order, may be quite different, or they may vanish.", "r²SCAN puts the filled 5f levels of uranium too high and the empty ones too low, so the real gap may be much wider than r²SCAN's.", "With spin–orbit coupling a gap in r²SCAN+rVV10 is usually too narrow, so it needn't be nearer the real one than the gap without.", "r²SCAN+rVV10 can choose the wrong magnetic order, or give one to a crystal that really has none."], "caution": "Some of these results are doubtful; see the notes after them.", "values": {"refractive_index_at_long_wavelengths": 2.08, "electronic_permittivity": 4.31, "refractive_index_at_589_nm": 2.2, "refractive_index_at_589_nm_by_polarisation": {"at 12° from a": 1.94, "at 28° from c": 2.17, "along b": 2.45}, "birefringence_at_long_wavelengths": 0.362, "birefringence_at_589_nm": 0.507, "abbe_number": null, "onset_of_direct_absorption_at_1_per_μm_eV": 2.58, "onset_above_band_gap_eV": 0.08, "onset_of_direct_absorption_at_10_per_μm_eV": 2.89, "direct_absorption_at_589_nm_per_μm": 0, "efficiency_of_an_ideal_solar_cell_0.5_μm_thick_by_direct_absorption_percent": 9.8}, "structure": {"cell": {"a": 8.067, "b": 4.273, "c": 9.586, "beta": 105.67}, "sites": [["Cs", "2e", 0.2034, 0.25, 0.3195], ["U", "2e", 0.3188, 0.25, 0.834], ["Se", "2e", 0.6758, 0.25, 0.3553], ["Se", "2e", 0.6851, 0.25, 0.9602], ["F", "2e", 0.0481, 0.25, 0.7754]], "relaxed_in": "r²SCAN+rVV10", "starting_structure": "a calculated one from the Alexandria database"}, "ground_state": {"method": "r²SCAN+rVV10", "program": "dft", "energy_above_hull_meV_per_atom": 0, "magnetic_order": "antiferromagnetic"}, "notes_on_the_results": {"notes": ["Every transition is moved up by 1.72 eV, which makes the least direct gap 2.58 eV, as in HSE06. The band gap in HSE06 is 2.50 eV, and without phonons nothing is absorbed between the two.", "The transition across r²SCAN+rVV10's least direct gap, at Γ, is weak: its Kane energy 2|p|²/m is 0.04 eV, as a mean over polarisations. The first transition at that point whose mean Kane energy is 1 eV or more lies 2.77 eV higher.", "Some polarisation reaches 1 per μm at 2.58 eV, and at 3.56 eV all of them do, a spread of 0.98 eV. The first polarisation lies along b and the last at 37° from c, 90° apart. In between, the strongest absorption falls back to 0.33 per μm, at 3.22 eV.", "Up to 10 eV, the mean ε₂, smoothed by 0.1 eV, has 6 peaks, of which the lowest in energy and the most prominent are 0.79 at 2.9 eV, 2.0 at 3.4 eV, 4.4 at 5.2 eV and 5.4 at 9.3 eV.", "The mean index rises by 0.2430 from 656 to 486 nm, for an Abbe number of 4.9, which doesn't count, since the crystal absorbs at or near those wavelengths.", "Sunlight (AM1.5G) offers 6.2 mA/cm² above the band gap of 2.50 eV, of which a film 500 nm thick on a mirror, with no reflection at its front, absorbs 4.8 by direct transitions. With only the radiative loss of a perfect absorber with that gap, a film's efficiency would be 9.8%. That is as uncertain as the absorption near the edge.", "The shift exceeds the gap that it corrects, so the strength of the absorption near the edge is uncertain. Where that absorption is strong, the index is uncertain too, even at long wavelengths. In a magnet one shift for all transitions is crude, and those within an ion's own shell, which colour many such crystals, are missing. With uranium, spin–orbit coupling could lower the edge by anything from almost nothing to about 1.2 eV, and no value from this spectrum is corrected for that. If p, d or f levels of uranium form a band edge, spin–orbit coupling mixes them, which can brighten a weak or forbidden transition, though not one that parity forbids, and can shrink the spread between polarisations. r²SCAN+rVV10 misplaces the f levels of uranium, so the transitions from or to them are unreliable."]}, "run_times": {"this_property": ["HSE06 single point with band energies, with its SCF unconverged (10 atoms, 30 k-points, bands at 7 k-points, spin-polarised): 30 s on 16 vCPUs (AMD EPYC).", "HSE06 single point with band energies, 2 runs (10 atoms, 30 k-points, bands at 7 k-points, spin-polarised): 11 to 20 min each on 16 vCPUs.", "PBEsol+U single point, 2 runs (10 atoms, 12 k-points, spin-polarised): 38 s to 2.6 min each on 4 vCPUs (Intel Xeon).", "PBEsol+U search for the lowest filling of the orbitals (10 atoms, 12 k-points, spin-polarised, light settings): 4.8 min on 4 vCPUs (Intel Xeon).", "r²SCAN+rVV10 single point with independent-particle optics, 2 runs (10 atoms, 300 k-points, spin-polarised): 5.0 min (1 k-point for the optics, 41 empty bands) and 35 min (80 empty bands, k·p interpolation between the k-points) on 16 vCPUs.", "Together these used 19 vCPU-hours."]}}